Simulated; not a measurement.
{"material": "CaHf₀.₇₅Sn₀.₂₅O₃/LaScO₃ on CaHf₀.₇₅Sn₀.₂₅O₃(001)", "family": "junctions of perovskite oxides", "design": {"substrate": "CaHf0.75Sn0.25O3", "face": "001", "first": "CaHf0.75Sn0.25O3", "second": "LaScO3"}, "junction": "CaHf₀.₇₅Sn₀.₂₅O₃/LaScO₃ on CaHf₀.₇₅Sn₀.₂₅O₃(001)", "structure": "perovskite", "substrate": "CaHf₀.₇₅Sn₀.₂₅O₃", "face": "(001)", "method": {"program": "dft", "version": "0.2.0 for most permittivities and relaxations of superlattices", "settings": "PAW at 520 eV. Each layer is relaxed in r²SCAN as a strained bulk crystal. Its band edges are those of a dielectric-dependent hybrid, which is PBE0 with its share of exact exchange set once to the inverse of the layer's electronic permittivity in r²SCAN. r²SCAN adds the shifts from a finer k-mesh and from spin–orbit coupling. The potentials at the atoms of an r²SCAN superlattice line up the two layers, whose middles are held while the interfaces relax, and the barriers are the mean of its two interfaces'."}, "check_against_measurements": {"summary": "The barrier for holes was compared with five measured junctions (Schafranek et al., 2011; Treske et al., 2015; Baniecki et al., 2017; Kim et al., 2019; Hoffmann et al., 2026), which are too few for a verdict. Two of the five are photoemission values that their authors think 0.3 and 0.4 eV too small, and two more junctions were left out since laboratories disagree. Its mean error was 0.58 eV in a value, more than the measured values' mean size of 0.34 eV, and 0.43 eV in a change between two junctions, which beats predicting no change (0.73 eV) only through one of the five. Two barriers calculated as 1.1 eV were measured as 0.16 and 0.30 eV, and one calculated as −0.54 eV as 0.15 eV. HSE06, which hadn't been chosen beforehand, did better on the same five, with 0.37 eV in a value and 0.16 eV in a change. The barrier for electrons did worse than predicting no change, with a mean error of 1.2 eV on six junctions, whose values were derived from valence offsets and gaps, or from tunnelling fits that their authors call underestimates (Kim et al., 2017 and 2019; Cho et al., 2021). Alloys and the gaps are unchecked.", "properties": {"barrier for holes": {"bar": "missed, with too few cases, an error in a change of 0.43 eV, against a bar of 0.35 and 0.73 for predicting no change, and an error in a value of 0.58 eV, against a bar of 0.17", "least_change_taken_as_resolved": "0.75 eV"}}, "failed": {"barrier for electrons": "an error in a change of 0.83 eV, against a bar of 0.13 and 0.27 for predicting no change"}}, "warnings": "An alloy is one small ordered cell, the interfaces are undoped, and the atoms don't vibrate. Whether a layer could be grown, or would relax its strain, separate or take another structure, is untested. Each bulk layer keeps a centre of inversion, so a ferroelectric is calculated unpolarised. The superlattice's free planes can polarise. In five junctions with a titanate, barring their moves in the plane changed the r²SCAN line-up by up to 0.05 eV. Relaxed in the DFT code's r²SCAN, eleven alloys' lattice constants lay from 0.1% below to 0.8% above the interpolated ones, so an alloy's strains can be out by that much. Two B cations in equal amounts are in rock-salt order, whose gap may be far from a random alloy's. The layers share an AO plane at one interface and a BO₂ plane at the other, and the barriers are the mean of the two. Those planes leave no charge even where the cations' valences differ, so any electron gas is left out.", "definitions": "The barrier for electrons is the second layer's conduction edge less the first's, and that for holes is the first's valence edge less the second's. Of the four methods, the last is the result, and the only one that the check against measurements speaks of. The substrate only sets the lattice in the plane. Strain is positive under tension, against a lattice that in an alloy is interpolated linearly between calculated ones.", "barriers_from_the_first_layer_into_the_second_eV": {"r²SCAN": {"electrons": -0.037, "holes": -0.402}, "HSE06": {"electrons": 0.313, "holes": -0.444}, "dielectric-dependent hybrid": {"electrons": 0.17, "holes": -0.644}, "that hybrid with spin–orbit coupling": {"electrons": 0.179, "holes": -0.629}}, "calculated_alignment": "staggered (type II)", "layers": [{"material": "CaHf₀.₇₅Sn₀.₂₅O₃", "is_an_ordered_model_of_an_alloy": true, "strains_along_the_cell_vectors_in_the_plane_percent": [0.0, 0.0], "principal_strains_in_the_plane_percent": [0.0, 0.0], "strain_along_the_growth_percent": -0.03, "mean_bonds_A": {"Hf–O": 2.079, "Sn–O": 2.067}, "mean_B_O_B_angles_degrees": {"in the plane": 147.5, "across the plane": 146.0}, "electronic_permittivity_r2scan": 4.02, "share_of_exact_exchange": 0.249, "orbitals_of_the_edges_r2scan": {"valence": {"O 2p": 0.982, "Hf 5p": 0.008, "Hf 4f": 0.008}, "conduction": {"O 2s": 0.213, "O 2p": 0.126, "Hf 6s": 0.071, "Hf 5d": 0.173, "Sn 5s": 0.263, "Ca 3s": 0.006, "Ca 4s": 0.145}}, "gap_eV": {"r²SCAN": 4.923, "HSE06": 5.949, "dielectric-dependent hybrid": 6.678, "that hybrid with spin–orbit coupling": 6.655}, "structure_before_relaxing_A": {"symbols": ["O", "O", "O", "O", "O", "O", "O", "O", "O", "O", "O", "O", "Hf", "Hf", "Hf", "Sn", "Ca", "Ca", "Ca", "Ca"], "cell": [[5.629, 0.0, 0.0], [0.0, 5.629, 0.0], [0.0, 0.0, 7.96]], "positions": [[1.266525, 1.547975, -0.199015], [4.081025, 1.266525, 0.199015], [1.547975, 4.362475, -0.199015], [4.362475, 4.081025, 0.199015], [0.281428, 0.0, 1.99], [2.533072, 2.8145, 1.99], [1.266525, 1.547975, 4.179015], [4.081025, 1.266525, 3.780985], [1.547975, 4.362475, 4.179015], [4.362475, 4.081025, 3.780985], [-0.281428, 0.0, 5.97], [3.095928, 2.8145, 5.97], [0.0, 0.0, 0.0], [2.8145, 2.8145, 0.0], [0.0, 0.0, 3.98], [2.8145, 2.8145, 3.98], [2.8145, 0.0, 1.99], [0.0, 2.8145, 1.99], [2.8145, 0.0, 5.97], [0.0, 2.8145, 5.97]]}, "structure_after_relaxing_A": {"symbols": ["O", "O", "O", "O", "O", "O", "O", "O", "O", "O", "O", "O", "Hf", "Hf", "Hf", "Sn", "Ca", "Ca", "Ca", "Ca"], "cell": [[5.629, 0.0, 0.0], [0.0, 5.629, 0.0], [0.009765, 0.021122, 7.957784]], "positions": [[1.126014, 1.717578, 7.536255], [3.932353, 1.121186, 0.42557], [1.706413, 4.528936, 7.532214], [4.512752, 3.932544, 0.421529], [0.571586, 0.210984, 1.991103], [2.240331, 3.024541, 1.99864], [1.149926, 1.686987, 4.415529], [3.949484, 1.155039, 3.554548], [1.689281, 4.495083, 4.403236], [4.48884, 3.963135, 3.542256], [5.06718, -0.189861, 5.966681], [3.398434, 2.625581, 5.959144], [-0.0, -0.0, -0.0], [2.8145, 2.8145, 0.0], [0.004883, 0.010561, 3.978892], [2.819383, 2.825061, 3.978892], [2.869727, -0.253224, 2.00581], [-0.060675, 2.567003, 1.991745], [2.769039, 0.274346, 5.951974], [0.07044, 3.083119, 5.966039]]}}, {"material": "LaScO₃", "is_an_ordered_model_of_an_alloy": false, "strains_along_the_cell_vectors_in_the_plane_percent": [-1.81, -1.81], "principal_strains_in_the_plane_percent": [-1.81, -1.81], "strain_along_the_growth_percent": 1.46, "mean_bonds_A": {"Sc–O": 2.088}, "mean_B_O_B_angles_degrees": {"in the plane": 148.5, "across the plane": 150.1}, "electronic_permittivity_r2scan": 4.65, "share_of_exact_exchange": 0.215, "orbitals_of_the_edges_r2scan": {"valence": {"O 2p": 0.959, "La 5p": 0.011, "La 5d": 0.019, "La 4f": 0.006}, "conduction": {"O 2p": 0.026, "Sc 3d": 0.632, "La 5d": 0.109, "La 4f": 0.232}}, "gap_eV": {"r²SCAN": 4.484, "HSE06": 5.818, "dielectric-dependent hybrid": 6.205, "that hybrid with spin–orbit coupling": 6.204}, "structure_before_relaxing_A": {"symbols": ["O", "O", "O", "O", "O", "O", "O", "O", "O", "O", "O", "O", "Sc", "Sc", "Sc", "Sc", "La", "La", "La", "La"], "cell": [[5.629, 0.0, 0.0], [0.0, 5.629, 0.0], [0.0, 0.0, 8.19654]], "positions": [[1.266525, 1.547975, -0.204931], [4.081025, 1.266525, 0.204931], [1.547975, 4.362475, -0.204931], [4.362475, 4.081025, 0.204931], [0.281426, 0.0, 2.049135], [2.533074, 2.8145, 2.049135], [1.266525, 1.547975, 4.303201], [4.081025, 1.266525, 3.893339], [1.547975, 4.362475, 4.303201], [4.362475, 4.081025, 3.893339], [-0.281426, 0.0, 6.147405], [3.095926, 2.8145, 6.147405], [0.0, 0.0, 0.0], [2.8145, 2.8145, 0.0], [0.0, 0.0, 4.09827], [2.8145, 2.8145, 4.09827], [2.8145, 0.0, 2.049135], [0.0, 2.8145, 2.049135], [2.8145, 0.0, 6.147405], [0.0, 2.8145, 6.147405]]}, "structure_after_relaxing_A": {"symbols": ["O", "O", "O", "O", "O", "O", "O", "O", "O", "O", "O", "O", "Sc", "Sc", "Sc", "Sc", "La", "La", "La", "La"], "cell": [[5.629, 0.0, 0.0], [0.0, 5.629, 0.0], [0.0, 0.0, 8.225037]], "positions": [[1.150043, 1.668054, 7.799142], [3.964543, 1.146446, 0.425895], [1.664457, 4.482554, 7.799142], [4.478957, 3.960946, 0.425895], [0.529663, 0.147835, 2.056259], [2.284837, 2.962335, 2.056259], [1.150043, 1.668054, 4.538413], [3.964543, 1.146446, 3.686623], [1.664457, 4.482554, 4.538413], [4.478957, 3.960946, 3.686623], [5.099337, -0.147835, 6.168778], [3.344163, 2.666665, 6.168778], [-0.0, -0.0, 0.0], [2.8145, 2.8145, 0.0], [0.0, -0.0, 4.112518], [2.8145, 2.8145, 4.112518], [2.875013, -0.214932, 2.056259], [-0.060513, 2.599568, 2.056259], [2.753987, 0.214932, 6.168778], [0.060513, 3.029432, 6.168778]]}}], "superlattice": {"thicknesses_A": {"CaHf₀.₇₅Sn₀.₂₅O₃": 21.9, "LaScO₃": 26.7}, "atoms_held": [1, 3, 6, 8, 11, 14, 17, 20, 23, 26, 29, 31, 34, 36, 39, 42, 45, 48, 51, 53, 56, 59, 63, 66, 70, 73, 76, 79, 82, 85, 89, 92, 95, 98, 102, 105, 108, 111, 115, 118], "structure_before_relaxing_A": {"symbols": ["O", "O", "O", "O", "O", "O", "O", "O", "O", "O", "O", "O", "O", "O", "O", "O", "O", "O", "O", "O", "O", "O", "O", "O", "O", "O", "O", "O", "O", "O", "O", "O", "O", "Hf", "Hf", "Hf", "Hf", "Hf", "Hf", "Hf", "Hf", "Sn", "Sn", "Sn", "Ca", "Ca", "Ca", "Ca", "Ca", "Ca", "Ca", "Ca", "Ca", "Ca", "Ca", "O", "O", "O", "O", "O", "O", "O", "O", "O", "O", "O", "O", "O", "O", "O", "O", "O", "O", "O", "O", "O", "O", "O", "O", "O", "O", "O", "O", "O", "O", "O", "O", "O", "O", "O", "O", "O", "O", "O", "Sc", "Sc", "Sc", "Sc", "Sc", "Sc", "Sc", "Sc", "Sc", "Sc", "Sc", "Sc", "Sc", "La", "La", "La", "La", "La", "La", "La", "La", "La", "La", "La", "La", "La"], "cell": [[5.629, 0.0, 0.0], [0.0, 5.629, 0.0], [0.026854, 0.058086, 48.615276]], "positions": [[1.143102, 1.754541, 48.193747], [1.126014, 1.717578, 7.536255], [1.135779, 1.7387, 15.494039], [3.942118, 1.142308, 8.383354], [3.951883, 1.16343, 16.341138], [1.723501, 4.565899, 48.189706], [1.706413, 4.528936, 7.532214], [1.716178, 4.550058, 15.489998], [4.522517, 3.953666, 8.379313], [4.532282, 3.974788, 16.337097], [0.571586, 0.210984, 1.991103], [0.581351, 0.232106, 9.948887], [0.591116, 0.253228, 17.906671], [2.240331, 3.024541, 1.99864], [2.250096, 3.045663, 9.956424], [2.259861, 3.066785, 17.914208], [1.149926, 1.686987, 4.415529], [1.159691, 1.708109, 12.373313], [1.169456, 1.729231, 20.331097], [3.949484, 1.155039, 3.554548], [3.959249, 1.176161, 11.512332], [3.969014, 1.197283, 19.470116], [1.689281, 4.495083, 4.403236], [1.699046, 4.516205, 12.36102], [1.708811, 4.537327, 20.318804], [4.48884, 3.963135, 3.542256], [4.498605, 3.984257, 11.50004], [4.50837, 4.005379, 19.457824], [5.06718, 5.439139, 5.966681], [5.076945, 5.460261, 13.924465], [3.398434, 2.625581, 5.959144], [3.408199, 2.646703, 13.916928], [3.417964, 2.667825, 21.874712], [-0.0, -0.0, -0.0], [0.009765, 0.021122, 7.957784], [0.01953, 0.042244, 15.915568], [2.824265, 2.835622, 7.957784], [2.83403, 2.856744, 15.915568], [0.004883, 0.010561, 3.978892], [0.014648, 0.031683, 11.936676], [0.024413, 0.052805, 19.89446], [2.819383, 2.825061, 3.978892], [2.829148, 2.846183, 11.936676], [2.838913, 2.867305, 19.89446], [2.869727, 5.375776, 2.00581], [2.879492, 5.396898, 9.963594], [2.889257, 5.41802, 17.921378], [5.568325, 2.567003, 1.991745], [5.57809, 2.588125, 9.949529], [5.587855, 2.609247, 17.907313], [2.769039, 0.274346, 5.951974], [2.778804, 0.295468, 13.909758], [0.07044, 3.083119, 5.966039], [0.080205, 3.104241, 13.923823], [0.08997, 3.125363, 21.881607], [1.176897, 1.726139, 23.51427], [1.176897, 1.726139, 31.739307], [1.176897, 1.726139, 39.964344], [3.991397, 1.204531, 24.36606], [3.991397, 1.204531, 32.591097], [3.991397, 1.204531, 40.816134], [3.964543, 1.146446, 0.425895], [1.691311, 4.54064, 23.51427], [1.691311, 4.54064, 31.739307], [1.691311, 4.540639, 39.964344], [4.505811, 4.019031, 24.36606], [4.505811, 4.019032, 32.591097], [4.505811, 4.019031, 40.816134], [4.478957, 3.960946, 0.425895], [0.556517, 0.20592, 25.996424], [0.556517, 0.20592, 34.221461], [0.556517, 0.20592, 42.446498], [2.311691, 3.02042, 25.996424], [2.311691, 3.02042, 34.221461], [2.311691, 3.02042, 42.446498], [1.176897, 1.726139, 28.478578], [1.176897, 1.726139, 36.703615], [1.176897, 1.726139, 44.928652], [3.991397, 1.204531, 27.626788], [3.991397, 1.204531, 35.851825], [3.991397, 1.204531, 44.076862], [1.691311, 4.54064, 28.478578], [1.691311, 4.54064, 36.703615], [1.691311, 4.54064, 44.928652], [4.505811, 4.019031, 27.626788], [4.505811, 4.019031, 35.851825], [4.505811, 4.019031, 44.076862], [5.126191, 5.53925, 21.883906], [5.126191, 5.53925, 30.108943], [5.126191, 5.539251, 38.33398], [5.126191, 5.53925, 46.559017], [3.371017, 2.72475, 30.108943], [3.371017, 2.72475, 38.33398], [3.371017, 2.72475, 46.559017], [0.026854, 0.058085, 23.940165], [0.026854, 0.058085, 32.165202], [0.026854, 0.058085, 40.390239], [2.841354, 2.872585, 23.940165], [2.841354, 2.872585, 32.165202], [2.841354, 2.872585, 40.390239], [2.8145, 2.8145, 0.0], [0.026854, 0.058085, 28.052683], [0.026854, 0.058085, 36.27772], [0.026854, 0.058085, 44.502757], [2.841354, 2.872585, 28.052683], [2.841354, 2.872585, 36.27772], [2.841354, 2.872585, 44.502757], [2.901867, 5.472153, 25.996424], [2.901867, 5.472153, 34.221461], [2.901867, 5.472153, 42.446498], [5.595341, 2.657654, 25.996424], [5.595341, 2.657654, 34.221461], [5.595341, 2.657654, 42.446498], [2.780841, 0.273017, 21.883906], [2.780841, 0.273017, 30.108943], [2.780841, 0.273017, 38.33398], [2.780841, 0.273017, 46.559017], [0.087367, 3.087517, 30.108943], [0.087367, 3.087517, 38.33398], [0.087367, 3.087517, 46.559017]]}, "structure_after_relaxing_A": {"symbols": ["O", "O", "O", "O", "O", "O", "O", "O", "O", "O", "O", "O", "O", "O", "O", "O", "O", "O", "O", "O", "O", "O", "O", "O", "O", "O", "O", "O", "O", "O", "O", "O", "O", "Hf", "Hf", "Hf", "Hf", "Hf", "Hf", "Hf", "Hf", "Sn", "Sn", "Sn", "Ca", "Ca", "Ca", "Ca", "Ca", "Ca", "Ca", "Ca", "Ca", "Ca", "Ca", "O", "O", "O", "O", "O", "O", "O", "O", "O", "O", "O", "O", "O", "O", "O", "O", "O", "O", "O", "O", "O", "O", "O", "O", "O", "O", "O", "O", "O", "O", "O", "O", "O", "O", "O", "O", "O", "O", "O", "Sc", "Sc", "Sc", "Sc", "Sc", "Sc", "Sc", "Sc", "Sc", "Sc", "Sc", "Sc", "Sc", "La", "La", "La", "La", "La", "La", "La", "La", "La", "La", "La", "La", "La"], "cell": [[5.629, 0.0, 0.0], [0.0, 5.629, 0.0], [0.026854, 0.058086, 48.615276]], "positions": [[1.18913, 1.671608, 48.130245], [1.126014, 1.717578, 7.536255], [1.137304, 1.739548, 15.488746], [3.942118, 1.142308, 8.383354], [3.956121, 1.166677, 16.345403], [1.673047, 4.502252, 48.140041], [1.706413, 4.528936, 7.532214], [1.720244, 4.552844, 15.498163], [4.522517, 3.953666, 8.379313], [4.533095, 3.976041, 16.332149], [0.581371, 0.219741, 1.995914], [0.581351, 0.232106, 9.948887], [0.596795, 0.267203, 17.9049], [2.235051, 3.039334, 2.020338], [2.250096, 3.045663, 9.956424], [2.254468, 3.054615, 17.914282], [1.150278, 1.683938, 4.429744], [1.159691, 1.708109, 12.373313], [1.174546, 1.724749, 20.370311], [3.953213, 1.154407, 3.549212], [3.959249, 1.176161, 11.512332], [3.961051, 1.189014, 19.487009], [1.6842, 4.497192, 4.419343], [1.699046, 4.516205, 12.36102], [1.70911, 4.539764, 20.291926], [4.495298, 3.96759, 3.542107], [4.498605, 3.984257, 11.50004], [4.482907, 4.030172, 19.411398], [5.060797, 5.440802, 5.971087], [5.076945, 5.460261, 13.924465], [3.39909, 2.626694, 5.958208], [3.408199, 2.646703, 13.916928], [3.416403, 2.738018, 21.869115], [-0.006846, -0.023605, 0.047456], [0.009765, 0.021122, 7.957784], [0.021159, 0.044174, 15.914037], [2.824265, 2.835622, 7.957784], [2.834705, 2.855071, 15.913138], [0.004686, 0.015376, 3.993823], [0.014648, 0.031683, 11.936676], [0.014137, 0.043666, 19.88895], [2.817357, 2.826614, 3.973651], [2.829148, 2.846183, 11.936676], [2.841731, 2.867981, 19.892704], [2.873417, 5.358637, 2.005522], [2.879492, 5.396898, 9.963594], [2.889517, 5.411973, 17.911399], [5.579169, 2.582175, 2.00196], [5.57809, 2.588125, 9.949529], [5.586583, 2.613067, 17.900165], [2.764949, 0.278553, 5.951853], [2.778804, 0.295468, 13.909758], [0.071276, 3.085133, 5.965541], [0.080205, 3.104241, 13.923823], [0.098119, 3.104794, 22.041462], [1.183903, 1.718066, 23.523292], [1.176897, 1.726139, 31.739307], [1.176279, 1.726439, 39.967999], [3.968064, 1.178368, 24.32144], [3.991397, 1.204531, 32.591097], [3.992446, 1.201211, 40.816949], [3.920516, 1.051304, 0.359471], [1.712096, 4.554026, 23.578433], [1.691311, 4.54064, 31.739307], [1.694047, 4.540381, 39.966216], [4.504181, 4.017791, 24.38391], [4.505811, 4.019032, 32.591097], [4.509328, 4.015784, 40.817373], [4.560561, 3.882588, 0.35697], [0.546314, 0.20871, 26.000666], [0.556517, 0.20592, 34.221461], [0.556613, 0.198695, 42.444077], [2.322606, 3.006725, 25.998417], [2.311691, 3.02042, 34.221461], [2.318181, 3.016968, 42.444843], [1.181335, 1.722626, 28.484067], [1.176897, 1.726139, 36.703615], [1.184503, 1.711929, 44.910453], [3.990954, 1.198721, 27.631258], [3.991397, 1.204531, 35.851825], [3.997665, 1.195079, 44.081698], [1.696235, 4.539596, 28.472485], [1.691311, 4.54064, 36.703615], [1.692307, 4.531964, 44.915098], [4.51369, 4.011827, 27.631286], [4.505811, 4.019031, 35.851825], [4.513823, 4.010698, 44.087004], [5.146781, 5.470971, 21.882321], [5.127548, 5.537808, 30.110583], [5.126191, 5.539251, 38.33398], [5.150822, 5.549752, 46.576471], [3.372607, 2.723967, 30.111287], [3.371017, 2.72475, 38.33398], [3.369096, 2.715501, 46.556356], [0.036539, 0.053991, 23.949471], [0.026854, 0.058085, 32.165202], [0.027246, 0.056068, 40.386818], [2.835416, 2.877483, 23.940711], [2.841354, 2.872585, 32.165202], [2.843986, 2.870756, 40.389667], [2.826748, 2.791208, 0.051674], [0.02688, 0.0574, 28.053916], [0.026854, 0.058085, 36.27772], [0.037079, 0.048706, 44.489052], [2.846946, 2.867914, 28.053835], [2.841354, 2.872585, 36.27772], [2.845661, 2.867367, 44.506523], [2.900488, 5.464715, 25.999899], [2.901867, 5.472153, 34.221461], [2.904206, 5.467721, 42.446487], [5.603884, 2.659469, 25.987183], [5.595341, 2.657654, 34.221461], [5.602316, 2.653856, 42.444589], [2.790987, 0.289474, 22.016527], [2.781165, 0.272349, 30.106702], [2.780841, 0.273017, 38.33398], [2.785011, 0.274945, 46.548797], [0.088496, 3.087192, 30.105712], [0.087367, 3.087517, 38.33398], [0.080882, 3.064526, 46.541716]]}}, "run_times": ["r²SCAN relaxation of a strained layer in the DFT code, 4 runs (20 atoms): 25 to 92 s each on 16 vCPUs (AMD EPYC, Intel Xeon).", "r²SCAN bands and permittivity of a strained layer in the DFT code, 2 runs (20 atoms): 57 to 176 s each on 16 vCPUs (AMD EPYC, Intel Xeon).", "r²SCAN, HSE06, dielectric-dependent hybrid and spin–orbit levels of a strained layer in the DFT code, 2 runs (20 atoms): 131 to 218 s each on 16 vCPUs (AMD EPYC).", "r²SCAN relaxation of the superlattice (120 atoms): 271 s on 16 vCPUs (Intel Xeon)."]}